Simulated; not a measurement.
{"formula": "Cs2NaBiCl6", "space_group": "Fm-3m", "property": "the gap and the moments in a hybrid functional", "method": {"name": "a hybrid functional, starting from the crystal as relaxed in r²SCAN+rVV10", "program": "dft", "settings": {"hybrid": "PBE0"}, "run_in": "PBE0", "as_run": ["The DFT code calculated the crystal as relaxed in r²SCAN+rVV10, with no atom moved, in PBE0, which has 25% exact exchange at every range, with the rest of exchange and correlation from PBE."], "in_general": "Bands and any moments are made self-consistent in the hybrid from the ground state's magnetic order, with atoms held and without spin–orbit coupling. The less a crystal screens, the more exact exchange it needs. In our tests against 125 nonmagnetic solids' measured gaps, HSE06 was mostly nearer where PBE0 gave under 5 eV, which averaged 0.5 too wide. PBE0 was nearer above. Beyond 6.5 eV both fell short. The DFT code gives the levels and the moments, and our own scripts find the band edges among them.", "caveats": ["Spin–orbit coupling, which is left out, may narrow this gap. In our tests on 266 insulators with bismuth, pooled over methods from PBE and r²SCAN to hybrids and G₀W₀, it took 0.45 eV off the gap in the median, and up to 1.7."]}, "notes": ["The DFT code calculated the crystal as relaxed in r²SCAN+rVV10, with no atom moved, in PBE0, which has 25% exact exchange at every range, with the rest of exchange and correlation from PBE."], "structure": {"cell": {"a": 10.767}, "sites": [["Cs", "8c", 0.25, 0.25, 0.25], ["Na", "4a", 0, 0, 0], ["Bi", "4b", 0.5, 0.5, 0.5], ["Cl", "24e", 0.2502, 0, 0]], "relaxed_in": "r²SCAN+rVV10", "starting_structure": "a measured one from the Crystallography Open Database"}, "values": {"band_gap_by_PBE0_in_eV": 5.39}, "notes_on_the_results": {"notes": ["Band gap (PBE0): 5.39 eV, indirect, from W to L. The least direct gap is 5.58 eV, at L. Spin–orbit coupling, which is left out, may narrow this gap. In our tests on 266 insulators with bismuth, pooled over methods from PBE and r²SCAN to hybrids and G₀W₀, it took 0.45 eV off the gap in the median, and up to 1.7. r²SCAN+rVV10's own gap is 4.18 eV, and its least direct gap is 4.35 eV."]}, "run_times": {"this_calculation": ["PBE0 single point with band energies (10 atoms, 16 k-points, bands at 2 k-points): 18 s on 16 vCPUs (Intel Xeon)."]}}